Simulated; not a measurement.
{"formula": "CuAlSe2", "space_group": "I-42d", "property": "elastic stiffness", "method": {"name": "r²SCAN, from the stresses under strains of about 1% with the atoms relaxed, at 0 K", "program": "dft", "known_error": "In our tests of r²SCAN on semiconductors and insulators without moments, the bulk modulus was typically 6% from the measured one (167 crystals), and the shear modulus 4%, mostly too high (57)."}, "notes": ["The constants are the independent ones, in Voigt's notation, with x along a and y in the plane of a and b.", "The first three moduli are a polycrystal's, as Hill's means of Reuss's and Voigt's bounds, and they give the sound speeds and the Debye temperature. The hydrostatic bulk modulus is a single crystal's, in the limit of zero pressure. The minimum conductivity is Cahill's estimate of what vibrations alone would carry in the same solid fully disordered, at high temperature, and isn't the crystal's.", "An elastically stable crystal can still have unstable vibrations.", "The remaining notes are on the crystal's structure and ground state.", "r²SCAN puts Cu's and Ag's filled d levels too high, so such a compound's gap is typically 0.6 to 1.1 eV too narrow, and can close."], "values": {"bulk_modulus_GPa": 72.0, "shear_modulus_GPa": 31.5, "young_modulus_GPa": 82.5, "poisson_ratio": 0.31, "elastically_stable": true, "elastic_constants_GPa": {"C11": 97.8, "C12": 56.9, "C13": 59.7, "C33": 99.8, "C44": 43.4, "C66": 42.4}, "density_g_per_cm3": 4.77, "hydrostatic_bulk_modulus_GPa": 72.0, "bulk_modulus_bounds_GPa": [72.0, 72.0], "shear_modulus_bounds_GPa": [29.3, 33.8], "universal_anisotropy_index": 0.77, "bulk_over_shear_modulus": 2.28, "young_moduli_along_x_y_z_GPa": [54.9, 54.9, 53.7], "linear_compressibilities_along_x_y_z_per_TPa": [4.83, 4.83, 4.25], "longitudinal_sound_speed_km_per_s": 4.89, "transverse_sound_speed_km_per_s": 2.57, "mean_sound_speed_km_per_s": 2.87, "debye_temperature_K": 307, "minimum_lattice_thermal_conductivity_W_per_m_K": 0.72}, "measured": ["Measured: bulk modulus 84 GPa (chalcopyrite).", "Measured: density 4.7 g/cm³ (chalcopyrite)."], "structure": {"cell": {"a": 5.595, "c": 11.046}, "sites": [["Cu", "4a", 0, 0, 0], ["Al", "4b", 0, 0, 0.5], ["Se", "8d", 0.2526, 0.25, 0.125]], "relaxed_in": "r²SCAN", "starting_structure": "a measured one from the Crystallography Open Database"}, "ground_state": {"method": "r²SCAN", "program": "dft", "energy_above_hull_meV_per_atom": 0, "magnetic_order": "none"}, "run_times": {"this_property": ["r²SCAN relaxation in a fixed cell for the elastic constants, 2 runs (8 atoms, 147 k-points, 5 steps): 20 to 50 s each on 16 vCPUs (AMD EPYC).", "r²SCAN relaxation in a fixed cell for the elastic constants, 2 runs (8 atoms, 147 k-points, 5 steps): 35 s each on 4 vCPUs (AMD EPYC).", "Together these used 23 vCPU-minutes."]}}